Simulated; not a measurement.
{"series": "cyclo[C(CCH3)CHCHCHCH]* → cyclo[C(CCH3)CCHCHCH]* + H*, on the clean faces of conductors", "what_changes": "the face", "about": "These values are gathered from the members' own records, and the series may have further members that aren't given here. A pair of members is compared in the methods that have both. The methods disagree on it if two put it in opposite orders, each by more than any stated margin, and it's otherwise too close to tell if one is within that margin. Signs are counted likewise. A percentage is null where the mean size is within the margin. Agreement between methods doesn't show that they're right.", "quantities": [{"quantity": "the reaction's energy, in eV", "methods_and_checks": ["Plane-wave PAW DFT. rev-vdW-DF2 made the structures and vibrations, from starts that learned potentials proposed, and r²SCAN+rVV10, optB88-vdW and RPBE are single points on those structures. optB88-vdW is close kin to rev-vdW-DF2, so their agreement shows little, and RPBE has no dispersion, so it binds large fragments too weakly. A star marks what is adsorbed. Each fragment is alone in its cell on a clean face, where a film that grows is crowded and rough. Energies are electronic, with no zero-point energy unless they say so. Against 9 binding energies of H, O and small molecules on Ru, Rh and Ir, derived from measurements, the mean absolute error was 0.33 eV (29% of the mean size) in rev-vdW-DF2, 0.49 (43%) in r²SCAN+rVV10, 0.33 (29%) in optB88-vdW and 0.29 (25%) in RPBE. In rev-vdW-DF2, all of them were too strong. RPBE's error is mostly that of NH₃ and two alkanes, which it binds too weakly or not at all. In rev-vdW-DF2, 7 differences between them of over 0.2 eV (0.61 on average) were 25% off, and 100% had the right sign. So rev-vdW-DF2 missed our pass mark (0.2 eV and 25%, with differences under 50% off and 85% right in sign). Trends between faces are barely tested. No measured case had a halogen, a precursor or a large ligand, or was on Mo or a compound."], "members": [{"member": "CoSi₂(111)", "rev-vdW-DF2": -0.1, "r²SCAN+rVV10": -0.07, "optB88-vdW": -0.07, "RPBE": -0.08}, {"member": "NiAl(110)", "rev-vdW-DF2": -0.01, "r²SCAN+rVV10": -0.1, "optB88-vdW": 0.01, "RPBE": 0.15}], "agreement": {"margin": 0.05, "all methods but RPBE": {"on_each_member's_sign": {"agree": 1, "disagree": 0, "too_close_to_tell": 1}, "on_each_pair's_order": {"agree": 0, "disagree": 0, "too_close_to_tell": 1}}, "all methods": {"on_each_member's_sign": {"agree": 1, "disagree": 1}, "on_each_pair's_order": {"agree": 0, "disagree": 0, "too_close_to_tell": 1}}, "r²SCAN+rVV10 against rev-vdW-DF2": {"on_each_member's_sign": {"agree": 1, "disagree": 0, "too_close_to_tell": 1}, "on_each_pair's_order": {"agree": 0, "disagree": 0, "too_close_to_tell": 1}, "mean_difference": -0.03, "mean_absolute_difference_as_percent_of_the_mean_size": 109.1, "mean_absolute_difference_in_changes_between_members_as_percent_of_their_mean_size": 133.3}, "optB88-vdW against rev-vdW-DF2": {"on_each_member's_sign": {"agree": 1, "disagree": 0, "too_close_to_tell": 1}, "on_each_pair's_order": {"agree": 1, "disagree": 0}, "mean_difference": 0.025, "mean_absolute_difference_as_percent_of_the_mean_size": 45.5, "mean_absolute_difference_in_changes_between_members_as_percent_of_their_mean_size": 11.1}, "RPBE against rev-vdW-DF2": {"on_each_member's_sign": {"agree": 1, "disagree": 0, "too_close_to_tell": 1}, "on_each_pair's_order": {"agree": 1, "disagree": 0}, "mean_difference": 0.09, "mean_absolute_difference_as_percent_of_the_mean_size": 163.6, "mean_absolute_difference_in_changes_between_members_as_percent_of_their_mean_size": 155.6}}}, {"quantity": "the barrier, as the rise from the reactants to the highest of them, the top and the products, in eV", "methods_and_checks": ["Plane-wave PAW DFT. rev-vdW-DF2 made the structures and vibrations, from starts that learned potentials proposed, and r²SCAN+rVV10, optB88-vdW and RPBE are single points on those structures. optB88-vdW is close kin to rev-vdW-DF2, so their agreement shows little, and RPBE has no dispersion, so it binds large fragments too weakly. A star marks what is adsorbed. Each fragment is alone in its cell on a clean face, where a film that grows is crowded and rough. Energies are electronic, with no zero-point energy unless they say so. Against 15 barriers of small molecules on Ru, Rh, Ir and NiAl, derived from measurements (three are those of functionals that match molecular beams, one of them RPBE), the mean absolute error was 0.41 eV (46% of the mean size) in rev-vdW-DF2, 0.50 (55%) in r²SCAN+rVV10, 0.35 (39%) in optB88-vdW and 0.16 (18%) in RPBE. On average rev-vdW-DF2 put the 7 from the gas 0.56 eV (77%) too low, the 5 splittings on the surface 0.29 eV (31%) too low and the 3 recombinations 0.28 eV (22%) too high. In rev-vdW-DF2, 29 differences between them of over 0.2 eV (0.87 on average) were 58% off, and 86% had the right sign. So rev-vdW-DF2 missed our pass mark (0.2 eV and 25%, with differences under 50% off and 85% right in sign). RPBE met it. Trends between faces are barely tested. No measured case had a halogen, a precursor or a large ligand, or was on Mo or a silicide."], "members": [{"member": "CoSi₂(111)", "rev-vdW-DF2": 0.5, "r²SCAN+rVV10": 0.51, "optB88-vdW": 0.5, "RPBE": 0.36}, {"member": "NiAl(110)", "rev-vdW-DF2": 0.54, "r²SCAN+rVV10": 0.52, "optB88-vdW": 0.57, "RPBE": 0.57}], "agreement": {"margin": 0.05, "all methods but RPBE": {"on_each_member's_sign": {"agree": 2, "disagree": 0}, "on_each_pair's_order": {"agree": 0, "disagree": 0, "too_close_to_tell": 1}}, "all methods": {"on_each_member's_sign": {"agree": 2, "disagree": 0}, "on_each_pair's_order": {"agree": 0, "disagree": 0, "too_close_to_tell": 1}}, "r²SCAN+rVV10 against rev-vdW-DF2": {"on_each_member's_sign": {"agree": 2, "disagree": 0}, "on_each_pair's_order": {"agree": 0, "disagree": 0, "too_close_to_tell": 1}, "mean_difference": -0.005, "mean_absolute_difference_as_percent_of_the_mean_size": 2.9, "mean_absolute_difference_in_changes_between_members_as_percent_of_their_mean_size": null}, "optB88-vdW against rev-vdW-DF2": {"on_each_member's_sign": {"agree": 2, "disagree": 0}, "on_each_pair's_order": {"agree": 0, "disagree": 0, "too_close_to_tell": 1}, "mean_difference": 0.015, "mean_absolute_difference_as_percent_of_the_mean_size": 2.9, "mean_absolute_difference_in_changes_between_members_as_percent_of_their_mean_size": null}, "RPBE against rev-vdW-DF2": {"on_each_member's_sign": {"agree": 2, "disagree": 0}, "on_each_pair's_order": {"agree": 0, "disagree": 0, "too_close_to_tell": 1}, "mean_difference": -0.055, "mean_absolute_difference_as_percent_of_the_mean_size": 16.3, "mean_absolute_difference_in_changes_between_members_as_percent_of_their_mean_size": null}}}]}